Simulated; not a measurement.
{"formula": "La2Pd12P7", "space_group": "P-3", "property": "orbital make-up of the electronic states", "method": {"name": "r²SCAN, with Löwdin's projections of the states", "program": "our DFT code", "known_error": "In our tests on 61 crystals, our DFT code and VASP agreed within 0.05 eV on a centre and 1 point on a share nine times in ten, but another choice of orbitals often changes a share by 10 to 60% of itself, and typically moves a centre by 0.1 eV, or by 0.3 for an early metal's d and 0.7 for a metal's p."}, "notes": ["Our DFT code projects the states on free atoms' orbitals, made orthogonal by Löwdin's method, and our own script averages over energy, so counts and shares are approximate.", "A shell's centre is the mean energy of the middle 80% of its filled states, over all its element's atoms, and its marks are the means around their 10% and 90% points. Its count includes its share of the bonds, so a formally empty shell has one too.", "Energies are from the Fermi level, and states are counted down to −12 eV, or −17 for La 5d and P 3p. A shell may have gaps between its marks, so its centre is a mean and needn't be a level. Weight in a distant band can pull a mark far out, and the centre too.", "Densities of states are of both spins, and are converged to about 5%, except beside narrow peaks and in dips. Those at the Fermi level are averaged over about 0.1 eV, so beside a steep edge they take in its tail.", "The rest of the states lies in shells that aren't named, such as most elements' outer s, or in no orbital, as between the atoms. Most metals' empty p shells aren't projected on, so their neighbours' counts and shares take in part of that weight.", "The d shell of La is wide enough to take in part of the neighbours' states, so its weight in the filled states and at the Fermi level can be too high.", "The f shell of La is empty in the free atom, so its count is mixed in from other states, and its weight in the filled states and at the Fermi level depends much on the projection."], "values": {"filled_shells": {"La 5d": {"electrons_per_atom": 2.3, "centre_eV": -3.1, "lower_mark_eV": null, "upper_mark_eV": -0.4}, "La 4f": {"electrons_per_atom": 0.2, "centre_eV": -2.5, "lower_mark_eV": -6.0, "upper_mark_eV": -0.3}, "Pd 4d": {"electrons_per_atom": 9.2, "centre_eV": -3.67, "lower_mark_eV": -5.9, "upper_mark_eV": -1.6}, "P 3p": {"electrons_per_atom": 3.6, "centre_eV": -4.6, "lower_mark_eV": -6.7, "upper_mark_eV": -0.8}}, "states_at_the_fermi_level_per_eV_per_atom": 0.46, "mean_states_per_eV_per_atom_in_ranges_from_the_fermi_level": {"−1.5 to 0 eV": 0.56, "−0.3 to 0 eV": 0.55, "0 to 0.3 eV": 0.32, "0 to 1.5 eV": 0.41}, "shares_at_the_fermi_level_percent": {"Pd 4d": 44, "P 3p": 34, "La 5d": 11, "La 4f": 2, "the rest": 10}, "states_at_the_fermi_level_per_eV_per_atom_of_its_element": {"La 5d": 0.52, "La 4f": 0.08, "Pd 4d": 0.36, "P 3p": 0.47}}, "structure": {"cell": {"a": 9.734, "c": 4.113}, "sites": [["La", "2d", "1/3", "2/3", 0.2497], ["Pd", "6g", 0.0588, 0.4347, 0.7506], ["Pd", "6g", 0.1024, 0.2451, 0.2649], ["P", "1a", 0, 0, 0], ["P", "6g", 0.1117, 0.703, 0.7473]], "relaxed_in": "r²SCAN", "starting_structure": "a calculated one from the Alexandria database"}, "ground_state": {"method": "r²SCAN", "program": "our DFT code", "energy_above_hull_meV_per_atom": 21, "magnetic_order": "none"}, "notes_on_the_results": {"notes": ["Part of La 5d lies far down, among the s bands, which pull its lower mark down to −8.9 eV, so that isn't given as a value.", "Within 1.5 eV of the Fermi level the density of states, per eV and atom and averaged over about 0.1 eV, is highest (0.84) at −1.10 eV. Within 1.5 eV of the Fermi level it is lowest (0.28) at +0.20 eV."]}, "run_times": {"this_property": ["Our DFT code, r²SCAN single point with density of states (21 atoms, 225 k-points, 1,024-point k-mesh for the density of states): 73 s on 16 vCPUs (Intel Xeon)."]}}